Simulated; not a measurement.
{"material": "amorphous SnO₂", "defect": "interstitial Cu", "method": "These results are calculated by density functional theory, in the hybrid HSE06 unless a key names another functional. The film is modelled by 6 periodic cells, with no surface, which were chosen from 8 for a low energy and a wide gap. First the learned potential PET-MAD-S 1.6 quenched them from the melt at about 60 K/ps, with springs to keep hot anions from pairing. r²SCAN then aged each by keeping whichever of over 100 local disturbances lowered it, and r²SCAN+rVV10 relaxed it to zero stress. Plain r²SCAN then relaxed its atoms once more. Each site is a random hollow of a cell. The film only relaxes about the defect, and isn't melted or annealed with it, so an impurity that was there during growth may be bonded otherwise. The search can move the defect by a bond or more, and to another place at each charge. Our plane-wave PAW DFT code relaxed each charge at fixed volume and spin, first in r²SCAN (500 eV) from distorted starts and from the neighbouring charges' structures, and then in HSE06 (450 eV) from the best of those, at the k-point (¼, ¼, ¼), with Γ too for the band edges. Spin–orbit coupling and zero-point motion are left out. Charged cells have Kumagai and Oba's correction, and vertical levels that of Gake et al., both in our own code, with the film's dielectric constants from perturbation theory in r²SCAN, at Γ in one to three of its cells.", "known_error": "In our tests, mostly on vacancies, H and main-group guests in oxides and nitrides, a site's thermodynamic level in HSE06 moved by 0.05 eV in VASP at the same structures (root mean square), by 0.2 in a cell four times as large, and by 0.2 with 60% more starts, which moved a mean of six sites by 0.1. Most hardly moved, and a few by 1 eV or more. Those starts moved HSE06's vertical levels by 0.4 eV, and formation energies in both HSE06 and r²SCAN by 0.2, apart from two sites in Si₃N₄. Where we compared them, HSE06's gaps of such cells lay from about 1.5 eV under measured ones (SiO₂ and AlN) to about 1 over (Nb₂O₅), so whether a level near an edge is in a real film's gap isn't settled.", "check_against_measurements": "In HSE06, eleven vertical levels in amorphous oxides were 0.9 eV from measured absorption, photoemission and detrapping energies (root mean square), which misses our bar of 0.6, though an absorption also has the attraction that these leave out. The error in a change was 1.2 eV, against 2.1 for predicting none. HSE06's thermodynamic levels in two silicate glasses failed against redox potentials in melts: under 80% of pairs were in order, and changes were worse than predicting none. A melt compensates each charge and these cells don't, and the errors follow the defect's charge, by about 1 eV for each unit.", "definitions": "A level is the Fermi level at which two relaxed charges are equal in energy, whatever barrier lies between them. A vertical level keeps the atoms of its first charge, and has no attraction between electron and hole. Each method's edges are its own highest filled and lowest empty levels of the same cell with nothing added. They can be tail states, and they and the film's own traps can lie on the miscoordinated atoms that a fast quench leaves. U is the level at which a charge gains an electron less that at which it loses one. It is given only at sites where every carrier is on or beside the defect, and the spin on the Cu changes in both steps with no bond between anions made or broken, so its mean needn't be the difference of the mean levels. A carrier counts as spread if under about half of it lies in a sphere of 15 atoms' volume. So small a cell can't hold a shallow, hydrogen-like state. A state with no unpaired electron is spin-restricted. Each method has its own state of each charge, which is the lowest that it found, except that one with a spread carrier has to be 0.7 eV lower to count, and one with a carrier trapped elsewhere 0.5 eV. Charges that weren't tried can be lower, as the film itself can trap further carriers. A bond is any contact within 0.45 Å of the covalent radii's sum that no third atom bridges at over 80°. Formation energies have the Fermi level at the method's own valence edge, and exchange atoms with fcc Cu. They leave out what the glass itself gained, where undoing the defect shows a gain. If the Cu held all the change, its formal valence would be the charge. An atom's spin or share is that in its Voronoi cell.", "charges_tried": ["+3", "+2", "+1", "0", "−1"], "site": "1 of 6", "place_angstrom": [1.92, 5.55, 0.81], "the_host_cells_atoms_by_number_of_bonds_in_r2scan": {"O": {"2": 5, "3": 62, "4": 3}, "Sn": {"5": 4, "6": 29, "7": 2}}, "structure_before_relaxing_made_from_the_r2scan_host": {"lattice_angstrom": [[10.602, -0.053, 0.239], [-0.054, 11.12, -0.264], [0.242, -0.263, 10.924]], "positions_angstrom": {"O1": [1.65, 2.74, 5.68], "O2": [2.66, 5.49, 4.96], "O3": [7.41, 0.37, 5.89], "O4": [7.92, 1.94, 10.71], "O5": [7.89, 7.02, 9.37], "O6": [4.14, 10.23, 9.63], "O7": [2.91, 3.25, 3.35], "O8": [1.44, 6.96, 2.18], "O9": [3.65, 5.37, 1.95], "O10": [7.03, 9.07, 6.51], "O11": [3.47, 8.07, 3.47], "O12": [10.65, 2.33, 10.8], "O13": [3.92, 4.09, 7.29], "O14": [6.04, 5.16, 8.95], "O15": [4.78, 7.56, 8.81], "O16": [5.11, 10.48, 3.61], "O17": [9.92, 7.52, 5.98], "O18": [1.2, 3.6, 8.35], "O19": [5.1, 0.08, 7.73], "O20": [2.6, 2.43, 0.7], "O21": [1.76, 8.04, 5.67], "O22": [6.8, 9.24, 9.36], "O23": [4.66, 9.25, 1.39], "O24": [6.0, 4.23, 0.2], "O25": [6.29, 0.24, 0.86], "O26": [1.23, 9.69, 3.37], "O27": [10.28, 8.67, 0.26], "O28": [3.11, 0.75, 3.04], "O29": [4.24, 9.07, 6.22], "O30": [2.21, -0.26, 6.39], "O31": [0.73, 4.78, 10.64], "O32": [10.18, 0.69, 7.74], "O33": [8.98, 3.09, 8.54], "O34": [6.59, 1.6, 3.68], "O35": [6.72, 6.08, 1.84], "O36": [3.02, 1.63, 8.25], "O37": [5.17, 6.5, 6.67], "O38": [0.28, 1.32, 3.95], "O39": [4.67, 1.36, 5.63], "O40": [7.97, 6.03, 4.22], "O41": [9.54, 6.23, 1.57], "O42": [0.48, 0.4, 1.63], "O43": [7.64, 8.59, 0.93], "O44": [5.81, 3.66, 4.88], "O45": [5.17, 2.55, 1.91], "O46": [4.93, 7.05, 0.31], "O47": [6.6, 2.84, 7.31], "O48": [5.47, 1.95, 9.53], "O49": [8.61, 4.67, 10.46], "O50": [2.73, 6.84, 10.25], "O51": [7.82, 0.35, 8.64], "O52": [9.52, 8.58, 3.3], "O53": [3.47, 4.07, 9.98], "O54": [8.45, 3.22, 2.33], "O55": [2.49, 6.27, 7.48], "O56": [9.6, 10.63, 10.35], "O57": [7.67, 5.95, 6.82], "O58": [8.22, 11.07, 2.39], "O59": [10.66, 5.15, 7.08], "O60": [10.64, 6.65, 9.26], "O61": [1.75, 9.07, 8.59], "O62": [0.66, 3.79, 2.19], "O63": [6.53, 8.31, 3.24], "O64": [2.26, 9.52, 0.71], "O65": [1.62, 0.42, 9.66], "O66": [8.85, 3.56, 5.44], "O67": [9.93, 10.46, 5.32], "O68": [9.52, 8.97, 8.14], "O69": [0.2, 5.81, 4.02], "O70": [4.99, 6.31, 4.19], "Sn71": [1.95, 5.13, 3.09], "Sn72": [6.92, 5.88, 10.75], "Sn73": [9.34, 5.52, 5.63], "Sn74": [7.15, 1.9, 1.73], "Sn75": [8.64, 10.34, 6.86], "Sn76": [3.64, 7.3, 5.5], "Sn77": [6.51, 9.97, 2.09], "Sn78": [0.96, 10.14, 10.61], "Sn79": [3.13, 9.88, 2.65], "Sn80": [7.07, 3.28, 9.33], "Sn81": [10.19, 4.69, 9.04], "Sn82": [4.15, 3.81, 0.77], "Sn83": [4.93, 7.07, 2.36], "Sn84": [4.71, 2.22, 7.49], "Sn85": [6.59, 7.56, 7.84], "Sn86": [0.79, 0.98, 5.91], "Sn87": [2.92, 10.64, 7.94], "Sn88": [4.02, 8.39, 10.51], "Sn89": [3.98, 5.65, 8.75], "Sn90": [5.54, 10.44, 5.61], "Sn91": [6.33, 5.49, 5.34], "Sn92": [4.56, 2.13, 3.8], "Sn93": [0.55, 7.86, 4.03], "Sn94": [9.67, 4.19, 1.18], "Sn95": [8.71, 8.8, 10.06], "Sn96": [9.99, 10.62, 3.24], "Sn97": [6.08, -0.03, 9.67], "Sn98": [1.54, 1.96, 2.46], "Sn99": [2.0, 2.49, 9.81], "Sn100": [9.46, 1.25, 9.55], "Sn101": [8.16, 7.27, 2.6], "Sn102": [7.34, 2.36, 5.42], "Sn103": [0.69, 6.99, 0.25], "Sn104": [2.0, 4.42, 6.6], "Sn105": [0.64, 7.77, 7.4], "Cu106": [1.92, 5.55, 0.81]}}, "gap_in_hse06_ev": 2.41, "gap_in_r2scan_ev": 1.31, "levels": [{"charges": "+3/+2", "above_valence_edge_in_hse06_ev": 1.08, "below_conduction_edge_in_hse06_ev": 1.33, "above_valence_edge_in_r2scan_ev": 0.62}, {"charges": "+2/+1", "above_valence_edge_in_hse06_ev": 2.56, "below_conduction_edge_in_hse06_ev": -0.15, "above_valence_edge_in_r2scan_ev": 1.55, "notes_on_hse06": ["Here it lies above the conduction edge, so charge +1 is at best metastable."]}, {"charges": "+1/0", "above_valence_edge_in_hse06_ev": null, "below_conduction_edge_in_hse06_ev": null, "notes_on_hse06": ["Here there is no value, as a carrier is spread over the cell at charge 0."]}, {"charges": "0/−1", "above_valence_edge_in_hse06_ev": null, "below_conduction_edge_in_hse06_ev": null, "notes_on_hse06": ["Here there is no value, as a carrier is spread over the cell at charge 0 and −1."]}], "vertical_levels": [{"from_charge": "+3", "to_charge": "+2", "above_valence_edge_in_hse06_ev": 2.27, "below_conduction_edge_in_hse06_ev": 0.14}, {"from_charge": "+2", "to_charge": "+3", "above_valence_edge_in_hse06_ev": -0.39, "below_conduction_edge_in_hse06_ev": 2.8, "notes_on_hse06": ["Here it lies within the valence band."]}, {"from_charge": "+1", "to_charge": "+2", "above_valence_edge_in_hse06_ev": 0.19, "below_conduction_edge_in_hse06_ev": 2.23}], "u_by_charge_in_hse06_ev": {"+2": 1.48}, "states_in_hse06": [{"charge": "+3", "unpaired_electrons": 0, "carriers": "on or beside the defect", "lowest_of_the_charges_tried_at_fermi_levels": "below 1.08 eV", "formation_energy_in_r2scan_ev": -2.56, "correction_included_in_hse06_ev": 1.44, "bonds_of_the_added_Cu": "O at 1.76, O at 1.80, O at 1.81, O at 1.89, O at 2.18 Å", "other_minima": [{"uncorrected_energy_over_this_in_hse06_ev": 0.2, "unpaired_electrons": 0}, {"uncorrected_energy_over_this_in_hse06_ev": 0.7, "unpaired_electrons": 2}], "unpaired_electrons_tried_in_either_method": [0, 2], "starts": {"HSE06": 3, "r²SCAN": 20}, "largest_force_ev_per_angstrom": 0.022, "relaxed_positions_of_atoms_that_moved_over_0.15_angstrom": {"O8": [1.74, 6.59, 1.67], "O9": [3.54, 4.92, 1.75], "O17": [9.88, 7.52, 6.19], "O21": [1.77, 8.1, 5.84], "O35": [6.74, 6.22, 1.79], "O36": [3.08, 1.62, 8.4], "O46": [4.77, 6.98, 0.4], "O47": [6.58, 2.71, 7.39], "O48": [5.4, 1.98, 9.69], "O50": [2.57, 6.9, 10.22], "O53": [3.59, 4.39, 10.03], "O66": [8.73, 3.68, 5.42], "O67": [10.0, 10.25, 5.33], "O69": [0.26, 6.17, 3.94], "Sn82": [4.32, 3.4, 0.47], "Sn83": [5.08, 7.28, 2.42], "Sn89": [4.19, 5.6, 8.42], "Sn93": [0.38, 8.21, 4.39], "Sn99": [1.86, 2.42, 9.8], "Sn103": [0.42, 6.98, 0.08], "Cu106": [2.88, 5.9, 0.45]}}, {"charge": "+2", "unpaired_electrons": 1, "carriers": "on or beside the defect", "lowest_of_the_charges_tried_at_fermi_levels": "above 1.08 eV", "formation_energy_in_r2scan_ev": -1.95, "correction_included_in_hse06_ev": 0.89, "bonds_of_the_added_Cu": "O at 1.89, O at 1.91, O at 1.91, O at 2.00, O at 2.27, O at 2.30 Å", "atoms_with_most_spin": [{"atom": "Cu106", "spin": 0.73}], "other_minima": [{"uncorrected_energy_over_this_in_hse06_ev": 0.1, "unpaired_electrons": 1}], "unpaired_electrons_tried_in_either_method": [1], "starts": {"HSE06": 2, "r²SCAN": 14}, "largest_force_ev_per_angstrom": 0.028, "relaxed_positions_of_atoms_that_moved_over_0.15_angstrom": {"O1": [1.71, 2.57, 5.9], "O6": [4.15, 10.08, 9.65], "O7": [2.79, 3.22, 3.47], "O8": [1.58, 7.05, 2.44], "O13": [3.93, 3.87, 7.13], "O14": [6.32, 4.98, 8.87], "O15": [4.89, 7.37, 8.82], "O18": [1.2, 3.87, 8.55], "O20": [2.54, 2.63, 0.72], "O21": [1.86, 7.89, 5.8], "O26": [1.33, 9.76, 3.52], "O29": [4.42, 8.88, 6.21], "O30": [2.19, -0.42, 6.53], "O31": [0.98, 4.99, 10.96], "O37": [5.23, 6.3, 6.62], "O40": [8.0, 6.26, 4.23], "O44": [5.6, 3.59, 4.85], "O45": [5.05, 2.67, 1.9], "O46": [4.93, 6.9, 0.3], "O47": [6.49, 2.68, 7.28], "O49": [8.79, 4.71, 10.47], "O50": [2.52, 7.01, 10.42], "O52": [9.71, 8.58, 3.22], "O53": [3.63, 4.11, 9.83], "O55": [2.61, 6.01, 7.67], "O57": [7.73, 6.12, 6.81], "O58": [8.24, 11.02, 2.54], "O59": [10.55, 4.78, 6.85], "O60": [10.6, 6.54, 8.93], "O65": [1.71, 0.4, 9.83], "O66": [8.17, 3.96, 5.36], "Sn73": [9.35, 5.69, 5.59], "Sn74": [7.0, 2.12, 1.65], "Sn76": [3.76, 7.23, 5.39], "Sn80": [6.99, 3.08, 9.26], "Sn81": [9.91, 4.69, 8.77], "Sn82": [4.12, 3.96, 0.73], "Sn84": [4.63, 2.02, 7.43], "Sn89": [4.44, 5.41, 8.33], "Sn91": [6.48, 5.34, 5.25], "Sn93": [0.67, 7.92, 4.13], "Sn102": [7.13, 2.3, 5.36], "Sn103": [0.67, 7.16, 0.7], "Sn105": [0.55, 8.0, 7.4], "Cu106": [1.65, 5.81, -1.54]}}, {"charge": "+1", "unpaired_electrons": 0, "carriers": "on or beside the defect", "formation_energy_in_r2scan_ev": -0.4, "correction_included_in_hse06_ev": 0.32, "bonds_of_the_added_Cu": "O at 1.80, O at 1.81, O at 2.16, Sn at 2.44 Å", "other_minima": [{"uncorrected_energy_over_this_in_hse06_ev": 0.32, "unpaired_electrons": 2, "carriers": "some away from the defect"}, {"uncorrected_energy_over_this_in_hse06_ev": 0.34, "unpaired_electrons": 0}], "unpaired_electrons_tried_in_either_method": [0, 2], "starts": {"HSE06": 5, "r²SCAN": 15}, "largest_force_ev_per_angstrom": 0.018, "relaxed_positions_of_atoms_that_moved_over_0.15_angstrom": {"O6": [4.17, 10.15, 9.5], "O12": [10.65, 2.51, 10.79], "O13": [3.93, 3.92, 7.2], "O14": [6.21, 5.05, 8.88], "O30": [2.26, -0.27, 6.24], "O31": [0.78, 4.98, 10.72], "O36": [3.07, 1.35, 8.33], "O50": [2.5, 7.13, 10.39], "O53": [3.57, 3.74, 9.93], "O55": [2.64, 6.23, 7.37], "O64": [2.29, 9.73, 0.65], "O65": [1.14, 0.54, 9.57], "Sn82": [4.17, 3.66, 0.81], "Sn87": [3.12, 10.38, 7.65], "Sn89": [4.35, 5.6, 8.28], "Sn99": [2.01, 2.34, 9.79], "Sn103": [0.53, 7.13, 0.47], "Cu106": [2.59, 5.62, -0.75]}}, {"charge": "0", "unpaired_electrons": 1, "carriers": "some spread over the cell", "bonds_of_the_added_Cu": "O at 1.81, O at 1.81, O at 2.15, Sn at 2.44 Å", "atoms_with_most_spin": [{"atom": "Cu106", "spin": 0.05}], "other_minima": [{"uncorrected_energy_over_this_in_hse06_ev": 0.34, "unpaired_electrons": 1}], "unpaired_electrons_tried_in_either_method": [1], "starts": {"HSE06": 3, "r²SCAN": 19}, "largest_force_ev_per_angstrom": 0.012, "relaxed_positions_of_atoms_that_moved_over_0.15_angstrom": {"O6": [4.17, 10.16, 9.5], "O9": [3.56, 5.33, 1.83], "O12": [10.64, 2.52, 10.79], "O13": [3.93, 3.93, 7.19], "O14": [6.21, 5.05, 8.88], "O30": [2.25, -0.27, 6.24], "O31": [0.79, 4.98, 10.73], "O36": [3.07, 1.35, 8.33], "O50": [2.49, 7.13, 10.39], "O53": [3.58, 3.73, 9.92], "O55": [2.63, 6.24, 7.37], "O64": [2.29, 9.73, 0.65], "O65": [1.13, 0.55, 9.56], "Sn82": [4.17, 3.66, 0.8], "Sn87": [3.12, 10.38, 7.65], "Sn89": [4.35, 5.6, 8.28], "Sn99": [2.01, 2.34, 9.78], "Sn103": [0.53, 7.13, 0.48], "Cu106": [2.58, 5.62, -0.75]}}, {"charge": "−1", "unpaired_electrons": 0, "carriers": "some spread over the cell", "bonds_of_the_added_Cu": "O at 1.82, O at 1.82, O at 2.13, Sn at 2.44 Å", "other_minima": [{"uncorrected_energy_over_this_in_hse06_ev": 0.33, "unpaired_electrons": 0}], "unpaired_electrons_tried_in_either_method": [0], "starts": {"HSE06": 3, "r²SCAN": 12}, "largest_force_ev_per_angstrom": 0.011, "relaxed_positions_of_atoms_that_moved_over_0.15_angstrom": {"O9": [3.56, 5.33, 1.82], "O12": [10.65, 2.53, 10.8], "O13": [3.93, 3.93, 7.19], "O14": [6.21, 5.05, 8.88], "O19": [5.23, 0.01, 7.68], "O30": [2.25, -0.27, 6.24], "O31": [0.79, 4.98, 10.73], "O32": [10.11, 0.78, 7.63], "O36": [3.07, 1.35, 8.33], "O50": [2.49, 7.14, 10.4], "O53": [3.58, 3.73, 9.92], "O55": [2.62, 6.24, 7.38], "O64": [2.3, 9.74, 0.65], "O65": [1.11, 0.56, 9.55], "Sn82": [4.17, 3.66, 0.8], "Sn85": [6.73, 7.63, 7.82], "Sn87": [3.12, 10.38, 7.65], "Sn89": [4.35, 5.61, 8.29], "Sn99": [2.02, 2.34, 9.78], "Sn103": [0.53, 7.13, 0.48], "Cu106": [2.57, 5.62, -0.76]}}]}